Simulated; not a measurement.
{"formula": "Rb2Y2TeSe3", "space_group": "P3m1", "property": "electric field gradients and quadrupole couplings", "method": {"name": "r²SCAN+rVV10", "program": "dft", "known_error": "In our tests on 74 crystals, 83 quadrupole couplings of various elements lay typically 10% from the measured ones, and within 25% four times in five, though small ones can be far off."}, "notes": ["The gradients are for atoms at rest. Vzz is the tensor's principal value of largest size. A coupling is the size of eQVzz/h, for the isotope's tabulated quadrupole moment Q (Stone, IAEA, INDC(NDS)-0833, 2021). A site's number counts its element's sites in the structure's order.", "Spin–orbit coupling is left out, which can move the gradients at and beside Te. In our tests it moved some heavy elements' by next to nothing, and Bi's in Bi₂Se₃ by over half.", "The remaining notes are on the crystal's structure and ground state.", "The gap in r²SCAN+rVV10 is typically 20 to 30% too narrow, by our tests.", "With spin–orbit coupling a gap in r²SCAN+rVV10 is usually too narrow, so it needn't be nearer the real one than the gap without."], "values": {"sites": {"Rb1": {"Vzz_1e21_V_per_m2": -5.35, "asymmetry": 0.0, "Vzz_axis": "along c", "isotope": "87Rb", "quadrupole_coupling_size_MHz": 17.3, "highest_NQR_line_MHz": 8.64}, "Rb2": {"Vzz_1e21_V_per_m2": -5.49, "asymmetry": 0.0, "Vzz_axis": "along c", "isotope": "87Rb", "quadrupole_coupling_size_MHz": 17.7, "highest_NQR_line_MHz": 8.86}, "Y1": {"Vzz_1e21_V_per_m2": 1.9, "asymmetry": 0.0}, "Y2": {"Vzz_1e21_V_per_m2": 0.36, "asymmetry": 0.0}, "Te": {"Vzz_1e21_V_per_m2": 3.24, "asymmetry": 0.0}, "Se1": {"Vzz_1e21_V_per_m2": -1.25, "asymmetry": 0.0}, "Se2": {"Vzz_1e21_V_per_m2": -1.29, "asymmetry": 0.0}, "Se3": {"Vzz_1e21_V_per_m2": -0.54, "asymmetry": 0.0}}}, "structure": {"cell": {"a": 4.261, "c": 16.127}, "sites": [["Rb", "1a", 0, 0, 0], ["Rb", "1b", "1/3", "2/3", 0.4853], ["Y", "1c", "2/3", "1/3", 0.2426], ["Y", "1c", "2/3", "1/3", 0.7581], ["Te", "1a", 0, 0, 0.6454], ["Se", "1a", 0, 0, 0.3379], ["Se", "1b", "1/3", "2/3", 0.1472], ["Se", "1b", "1/3", "2/3", 0.8523]], "relaxed_in": "r²SCAN+rVV10", "starting_structure": "a calculated one from the Open Quantum Materials Database"}, "ground_state": {"method": "r²SCAN+rVV10", "program": "dft", "energy_above_hull_meV_per_atom": 13, "magnetic_order": "none"}, "run_times": {"this_property": ["r²SCAN+rVV10 single point with electric field gradients (8 atoms, 225 k-points): 33 s on 4 vCPUs (Intel Xeon)."]}}